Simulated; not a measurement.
{"step": "CH4* → CH3* + H*", "covered_by": "CH3*, 6 in the cell, or 5.3 a nm²", "face": "Mo(110)", "about": "Part of a network of reactions for the thermal atomic layer deposition of Mo on itself. The slab was cut from the crystal at rev-vdW-DF2's lattice (a = 3.149 Å), and is 6.7 Å thick, with its lowest 50% of atoms held. In rev-vdW-DF2's tests of this slab with Cl, CO and an adatom, a finer k-mesh than the energies' moved an energy of adsorption by up to 0.03 eV (1.5%), a wider cell (where the site was the same) by 0.02 eV (0.8%), and more held layers by 0.02 eV (0.9%), where the percentages are of those energies' mean size. ", "method": "Plane-wave PAW DFT in our DFT code. rev-vdW-DF2 made the structures and vibrations, from starts that learned potentials proposed, and r²SCAN+rVV10, optB88-vdW and RPBE are single points on those structures. optB88-vdW is close kin to rev-vdW-DF2, so their agreement shows little. RPBE has no dispersion, so it binds large fragments too weakly, to the slab and to each other. A star marks what is adsorbed. Energies are electronic, with no zero-point energy unless they say so. PET-MAD ran with D3 dispersion. The slab is Mo64, with its lowest 32 atoms held, in a cell of 1.12 nm² by 25 Å, with a dipole correction. Its k-mesh is 2×2 shifted for structures and 3×3 for energies, which are extrapolated from a Gaussian smearing of 0.2 eV. Each energy had a search for lower electronic states. rev-vdW-DF2's also tested for a magnet, and the other methods have spin only where it found one. In a bond or a structure the slab's atoms are marked (s) and the layer's (l), and z is from the slab's highest atom under the layer alone. Atoms count as bonded within 1.22 times the sum of their covalent radii plus 0.1 Å, and hollows of different stacking aren't told apart. Wavenumbers are with the slab held still, so by the reduced mass the stretch of a bond to one of its atoms is too low, by up to about half where that atom is much the lighter. The layer is held still too, so the stretch of a heavy atom's bond to one of its light atoms can be several times too low. The layer's copies are spectators, and whatever the equation names is added to them. Every structure has that same count, which stay whole on the slab but are arranged anew, and its energy is taken against the layer alone, as its own search arranged it, which needn't be the lowest way. What is added can squeeze the spectators into the rest of a small cell, which can cost more than on a wide face at this coverage. Only a metal atom that is added, bare or in a complex, may bond to spectators, and not if one of its ligands is their like. Any other bond to one counts as another species, and so as another step. Whether such a layer would form, or last at a process's temperature, isn't tested here. Each reactant and product is at its lowest found, in a cell of its own with the whole layer.", "the_layer_alone_in_rev-vdW-DF2": {"copies_by_their_bonds": {"C to 3 Mo": 4, "C to 3 Mo; H to 1 Mo": 2}}, "search": "The learned potential PET-MAD began 18 scans and 40 guesses with the bonds half made, tried tops in 64 further arrangements of the spectators, and refined the lowest. DFT tried 3 of its lowest paths, and a lower one may exist. Moves between sites, of the spectators too, are taken to be faster than the step.", "known_errors": ["Against 15 barriers of small molecules on Ru, Rh, Ir and NiAl, derived from measurements (three are those of functionals that match molecular beams, one of them RPBE), the mean absolute error was 0.41 eV (46% of the mean size) in rev-vdW-DF2, 0.50 (55%) in r²SCAN+rVV10, 0.35 (39%) in optB88-vdW and 0.16 (18%) in RPBE. On average rev-vdW-DF2 put the 7 from the gas 0.56 eV (77%) too low, the 5 splittings on the surface 0.29 eV (31%) too low and the 3 recombinations 0.28 eV (22%) too high. In rev-vdW-DF2, 29 differences between them of over 0.2 eV (0.87 on average) were 58% off, and 86% had the right sign. So rev-vdW-DF2 missed our pass mark (0.2 eV and 25%, with differences under 50% off and 85% right in sign). RPBE met it. Trends between faces are barely tested. No measured case had a halogen, a precursor or a large ligand, or was on Mo or a silicide.", "That check is of clean faces. Among spectators only two values were checked, water's binding among O on Ru and CO's barrier to burning among O on Rh (with 0.44 of a layer, against the measured 0.5), and the mean absolute error was 0.18 eV (20% of the mean size) in rev-vdW-DF2, 0.33 (37%) in r²SCAN+rVV10, 0.18 (21%) in optB88-vdW and 0.27 (30%) in RPBE. These are too few for a pass.", "A lower arrangement may exist. A fragment that is no step's reactant has seldom had such a start.", "Of 161 random states and tops on covered faces, a search twice as long from another seed found one lower by over 0.1 eV for 29 (18%), by 1.12 eV at most, and only a higher one for 25. It found one for 1 of the 2 that had none.", "In 14 random cases with no spin in the narrower cells, VASP's r²SCAN+rVV10 gave the saddles' heights over their two ends within 0.008 eV of this program's on average (1.0% of their mean size), and 0.04 eV at worst."], "outcome": "The top is a saddle that was converged on DFT's forces, with a negative curvature along its mode. DFT relaxations from its two sides gave the structures before and after it. Those could stop at 0.05 eV/Å, so either may be a shelf and no true minimum.", "top_above_the_reactants_eV": {"covered": {"rev-vdW-DF2": 1.06, "r²SCAN+rVV10": 1.12, "optB88-vdW": 1.04, "RPBE": 1.39, "range": "0.35 eV, 30% of their mean size (0.08 eV without RPBE)"}, "clean": {"rev-vdW-DF2": 0.69, "r²SCAN+rVV10": 0.65, "optB88-vdW": 0.8, "RPBE": 1.06}}, "top_above_the_free_molecule_eV": {"covered": {"rev-vdW-DF2": 0.93, "r²SCAN+rVV10": 0.96, "optB88-vdW": 0.87, "RPBE": 1.47, "range": "0.60 eV, 57% of their mean size (0.09 eV without RPBE)", "signs": "agree"}, "clean": {"rev-vdW-DF2": 0.57, "r²SCAN+rVV10": 0.49, "optB88-vdW": 0.65, "RPBE": 1.14}}, "top_above_the_products_eV": {"covered": {"rev-vdW-DF2": 1.03, "r²SCAN+rVV10": 1.17, "optB88-vdW": 0.99, "RPBE": 0.9, "range": "0.27 eV, 26% of their mean size (0.18 eV without RPBE)"}, "clean": {"rev-vdW-DF2": 1.49, "r²SCAN+rVV10": 1.61, "optB88-vdW": 1.48, "RPBE": 1.39}}, "reaction_energy_eV": {"covered": {"rev-vdW-DF2": 0.03, "r²SCAN+rVV10": -0.05, "optB88-vdW": 0.05, "RPBE": 0.49, "range": "0.54 eV, 348% of their mean size (0.10 eV without RPBE)", "signs": "differ"}, "clean": {"rev-vdW-DF2": -0.81, "r²SCAN+rVV10": -0.96, "optB88-vdW": -0.68, "RPBE": -0.33}}, "rise_of_the_top_from_the_clean_face_eV": {"rev-vdW-DF2": 0.37, "r²SCAN+rVV10": 0.47, "optB88-vdW": 0.22, "RPBE": 0.33, "range": "0.25 eV, 72% of their mean size (0.25 eV without RPBE)", "signs": "agree"}, "rates": {"about": "By transition-state theory, at kT/h over the highest in free energy of the top and the two sides, with no tunnelling, diffusion or count of equivalent paths. Where two fragments meet, a constant is per site, and is to be multiplied by both coverages. The adsorbate's atoms vibrate harmonically on a rigid slab, with imaginary modes and those under 50 cm⁻¹ raised to that, which understates the entropy of what is loosely bound. They leave out the layer's own vibrations and the entropy of its arrangements.", "°C": [200, 300, 400], "forward": {"rev-vdW-DF2_zero_point_change_to_the_top_eV": -0.14, "rev-vdW-DF2_prefactor_over_the_top_at_300_°C_per_s": "2.4e+10", "log10_rate_constant_per_s": {"rev-vdW-DF2": [0.5, 2.2, 3.4], "r²SCAN+rVV10": [0.0, 1.8, 3.0], "optB88-vdW": [0.8, 2.4, 3.6], "RPBE": [-3.0, -0.7, 1.0], "range": [3.8, 3.1, 2.6], "range_without_RPBE": [0.8, 0.6, 0.6]}}, "backward": {"rev-vdW-DF2_zero_point_change_to_the_top_eV": 0.01, "rev-vdW-DF2_prefactor_over_the_top_at_300_°C_per_s": "5.3e+13", "log10_rate_constant_per_s": {"rev-vdW-DF2": [2.5, 4.6, 6.0], "r²SCAN+rVV10": [1.1, 3.4, 5.0], "optB88-vdW": [2.9, 4.9, 6.3], "RPBE": [4.0, 5.7, 7.0], "range": [2.9, 2.3, 2.0], "range_without_RPBE": [1.8, 1.5, 1.3]}}, "from_the_gas": {"about": "Of an ideal gas that is trapped at every collision, and then either leaves or takes this step, on 15 sites a nm². It assumes a free way to where the path begins, which may be a ready hole in the layer, so the real chance may be orders of magnitude lower.", "collisions_per_site_and_s_at_10_Pa": [20000.0, 18000.0, 17000.0], "log10_chance_per_collision_if_the_way_in_is_free": {"rev-vdW-DF2": [-11.0, -9.3, -8.1], "r²SCAN+rVV10": [-11.3, -9.6, -8.3], "optB88-vdW": [-10.2, -8.7, -7.6], "RPBE": [-16.7, -14.0, -12.1], "range": [6.5, 5.3, 4.5], "range_without_RPBE": [1.1, 0.9, 0.7]}}}, "in_rev-vdW-DF2": {"apart": {"CH4*": "it lies clear of the slab", "CH3*": "C to 3 Mo", "H*": "H to 3 Mo"}, "along_the_path": {"before": {"eV_against_the_top_on_the_structures_mesh": -0.77, "parting_C1–H5_Å": 1.1, "bonded": "it lies clear of the slab"}, "top": {"eV_against_the_top_on_the_structures_mesh": 0.0, "parting_C1–H5_Å": 1.5, "bonded": "C to 1 Mo; H to 2 Mo"}, "after": {"eV_against_the_top_on_the_structures_mesh": -0.94, "parting_C1–H5_Å": 2.79, "bonded": "C to 2 Mo; H to 1 Mo; H to 3 Mo"}}, "at_the_top": {"bonds_to_the_slab_Å": {"C1–Mo(s)": [2.4], "H5–Mo(s)": [1.82, 2.15]}, "own_bonds_Å": {"C1–H2": 1.1, "C1–H3": 1.1, "C1–H4": 1.1}, "bader_charge_e": -0.39, "bader_charges_e": {"C1": -0.26, "H2": -0.0, "H3": 0.01, "H4": 0.01, "H5": -0.15}, "work_function_eV": {"the_layer_alone": 3.56, "with_it": 3.67}, "wavenumbers_cm-1": "1064i 110 141 170 322 388 709 839 1134 1387 1399 1649 2917 3000 3028", "to_the_nearest_spectators_Å": ["H3–H(l) 2.22", "H4–H(l) 2.66", "H5–H(l) 2.73"], "structure_Å": "C1 0.00 0.00 2.45; H2 -0.89 -0.36 2.98; H3 0.06 1.10 2.54; H4 0.90 -0.44 2.89; H5 -0.17 -1.04 1.37; Mo(s) -0.09 0.21 0.05; Mo(s) 0.75 -2.34 -0.07; H(l) -1.65 2.42 2.02; H(l) 3.12 0.74 2.01; H(l) -2.06 -2.90 2.01"}}, "run_times": ["a search for a fragment's layers with the learned potential PET-MAD (128 atoms): 2,259 s on 16 vCPUs (AMD EPYC).", "anneals by molecular dynamics, and relaxations with a learned potential, and not DFT (88 atoms): 105 s on one shared H100.", "relaxations with a learned potential, and not DFT (88 atoms): 2 s on one shared H100.", "rev-vdW-DF2 relaxation of a slab in our DFT code, 4 runs (88 atoms): 54 to 77 s each on 16 vCPUs (AMD EPYC).", "rev-vdW-DF2 single point on a slab in our DFT code, with a search for lower electronic states, 3 runs (88 to 93 atoms): 30 to 578 s each on 16 vCPUs (AMD EPYC, Intel Xeon).", "a search for a fragment's poses with the learned potential PET-MAD (69 atoms): 57 s on 16 vCPUs (AMD EPYC).", "a search for a step's saddles with the learned potential PET-MAD, 2 runs (69 to 93 atoms): 459 to 661 s each on 16 vCPUs (AMD EPYC).", "a search for a fragment's poses among spectators with the learned potential PET-MAD (93 atoms): 234 s on 16 vCPUs (AMD EPYC).", "rev-vdW-DF2 search for a saddle and its ends in our DFT code, with the learned potential PET-MAD choosing the steps (93 atoms): 909 s on 16 vCPUs (AMD EPYC).", "r²SCAN+rVV10 single point on a slab in our DFT code, with a search for lower electronic states, 2 runs (88 to 93 atoms): 134 to 184 s each on 16 vCPUs (AMD EPYC).", "optB88-vdW single point on a slab in our DFT code, with a search for lower electronic states, 2 runs (88 to 93 atoms): 48 to 214 s each on 16 vCPUs (AMD EPYC, Intel Xeon).", "RPBE single point on a slab in our DFT code, with a search for lower electronic states, 2 runs (88 to 93 atoms): 37 to 41 s each on 16 vCPUs (AMD EPYC).", "rev-vdW-DF2 force constants of an adsorbate by finite differences in our DFT code (93 atoms): 439 s on 16 vCPUs (AMD EPYC)."]}